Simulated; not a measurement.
{"formula": "Nb5Mo4Ir", "space_group": "P4/mmm", "property": "Mössbauer parameters", "of": {"nucleus": "193Ir"}, "method": {"name": "r²SCAN", "program": "dft", "known_error": "These runs use's own PAW data, which differ from the ground state's."}, "notes": ["Spin–orbit coupling is left out, which can move the gradients at and beside Ir. In our tests it moved some heavy elements' by next to nothing, and Bi's in Bi₂Se₃ by over half."], "structure": {"cell": {"a": 3.224, "c": 15.991}, "sites": [["Nb", "1a", 0, 0, 0], ["Nb", "2g", 0, 0, 0.2017], ["Nb", "2g", 0, 0, 0.3993], ["Mo", "2h", 0.5, 0.5, 0.1003], ["Mo", "2h", 0.5, 0.5, 0.3029], ["Ir", "1d", 0.5, 0.5, 0.5]], "relaxed_in": "r²SCAN", "starting_structure": "a calculated one from the Alexandria database"}, "values": {"sites": {"Ir": {"isomer_shift_mm_per_s": 1.48, "quadrupole_splitting_mm_per_s": -3.75, "Vzz_1e21_V_per_m2": -24.3, "asymmetry": 0, "Vzz_axis": "along c"}}}, "ground_state": {"method": "r²SCAN", "program": "dft", "energy_above_hull_meV_per_atom": 57, "magnetic_order": "none"}, "notes_on_the_results": {"notes": ["The parameters are for atoms at rest. Velocities are for the γ ray of 73 keV. The splitting has the sign of eQVzz, for the ground level's tabulated quadrupole moment Q of +751 mb (Stone, IAEA, INDC(NDS)-0833, 2021).", "By Löwdin's projections in the DFT code, Ir's d orbitals hold 7.92 electrons, and dxy + dx²−y² − (dxz + dyz)/2 − dz² is +0.02, with z along the axis of Vzz. These counts move charge from anions to cations, so they compare only between sites with like neighbours, and to about 0.03 electron. A positive imbalance makes Vzz more positive, but uneven p orbitals, which aren't counted, often outweigh it.", "The isomer shift is against Ir metal, from the density at the nucleus by a straight line that is fitted to the measured shifts of 7 sites. So few sites make the known error itself unsure, and five of them are complex ions, which we calculated in salts of our own choice."]}, "run_times": {"this_property": ["r²SCAN single point with electric field gradients (10 atoms, 2,400 k-points): 65 s on 4 vCPUs (Intel Xeon).", "r²SCAN single point with electric field gradients on a coarser k-mesh as a check (10 atoms, 1,176 k-points): 79 s on 4 vCPUs (Intel Xeon).", "r²SCAN single point (10 atoms, 512 k-points): 27 s on 4 vCPUs (AMD EPYC).", "Together these used 11 vCPU-minutes."]}}